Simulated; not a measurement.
{"formula": "La3ScIn12", "space_group": "P4/mmm", "property": "relaxed structure and formation energy", "method": {"name": "r²SCAN", "program": "dft", "known_error": "On alloys and other crystals with few anions or none in our tests, it missed measured formation enthalpies by 0.05 eV per atom and volumes by 1.5% on average. Its competing phases and elements may have used any of our builds. Put on one zero, their energies agreed within 0.13 meV per atom in nine of ten, but about one magnetic run in fifty ended in another state."}, "notes": ["A learned potential took the relaxation's first steps, and DFT finished it. No distortion of lower symmetry was looked for, except any that an order of spins or orbitals brings, so the crystal may be unstable against one.", "The hull is built from a list of measured and predicted phases of these elements, in the same method. Most of those were relaxed by a learned potential and then loosely by DFT, which in a few left the potential's cell as it was.", "In our tests the cohesive energies of 22 transition metals missed by 0.4 eV per atom on average, and a compound carries its elements' errors in proportion.", "The states at the Fermi level are averaged over about 0.1 eV.", "A label such as La1 counts that element's sites, in the structure's order.", "The formation energy is relative to double hcp La, hcp Sc (ferromagnetic in r²SCAN, unlike the real metal; the moments lower that metal by about 40 meV per Sc atom) and tetragonal In.", "Our list of phases has no other structure of this formula, so none was compared."], "structure": {"cell": {"a": 4.717, "c": 18.721}, "sites": [["La", "1a", 0, 0, 0], ["La", "2g", 0, 0, 0.2589], ["Sc", "1b", 0, 0, 0.5], ["In", "1c", 0.5, 0.5, 0], ["In", "1d", 0.5, 0.5, 0.5], ["In", "2h", 0.5, 0.5, 0.253], ["In", "4i", 0, 0.5, 0.1291], ["In", "4i", 0, 0.5, 0.3864]], "relaxed_in": "r²SCAN", "before_relaxation": {"source": "a calculated one from the Alexandria database", "space_group": "P4/mmm", "cell": {"a": 4.728, "c": 18.891}, "sites": [["La", "1a", 0, 0, 0], ["La", "2g", 0, 0, 0.2583], ["Sc", "1b", 0, 0, 0.5], ["In", "1c", 0.5, 0.5, 0], ["In", "1d", 0.5, 0.5, 0.5], ["In", "2h", 0.5, 0.5, 0.2528], ["In", "4i", 0, 0.5, 0.1286], ["In", "4i", 0, 0.5, 0.3852]]}}, "values": {"formation_energy_eV_per_atom": -0.537, "energy_above_hull_meV_per_atom": 11, "cohesive_energy_eV_per_atom": 3.33, "band_gap_eV": 0.0, "states_at_fermi_level_per_eV_per_atom": 0.52, "unenhanced_sommerfeld_coefficient_mJ_per_K2_per_mol_of_atoms": 1.23, "density_g_per_cm3": 7.33, "volume_Å3_per_atom": 26.04, "magnetic_order": "none", "dimensions_of_bonding": 3, "is_polar": false, "nearest_neighbours_Å": {"In–In": 3.18, "Sc–In": 3.18, "La–In": 3.34}, "neighbours": {"La1 and La2": "12 In at 3.34 to 3.39 Å [cuboctahedron]", "Sc": "12 In (8 at 3.18 and 4 at 3.34 Å) [cuboctahedron]", "In1 and In3": "4 La at 3.34 Å and 8 In at 3.31 to 3.44 Å [cuboctahedron]", "In2": "8 In at 3.18 Å and 4 Sc at 3.34 Å [cuboctahedron]", "In4": "8 In (2 at 3.31, 4 at 3.34 and 2 at 3.38 Å) and 4 La (2 at 3.38 and 2 at 3.39 Å) [cuboctahedron]", "In5": "2 Sc at 3.18 Å, 8 In (2 at 3.18, 4 at 3.34 and 2 at 3.44 Å) and 2 La at 3.36 Å [cuboctahedron]"}, "lowest_mixture_of_other_formulas": [{"formula": "LaIn3", "space_group": "P6_3/mmc", "share_of_atoms": 0.75, "formation_energy_eV_per_atom": -0.598, "structure_is_by_analogy": true}, {"formula": "ScIn3", "space_group": "Pm-3m", "share_of_atoms": 0.25, "formation_energy_eV_per_atom": -0.396, "structure_is_from": "the Materials Project"}], "energy_above_that_mixture_meV_per_atom": 11}, "notes_on_the_results": {"notes": ["The relaxed crystal is itself among the listed phases, one from Alexandria.", "No moments survive from a start with parallel spins."]}, "run_times": {"relaxation_and_ground_state": ["The learned potential PET-MAD, first guess at the structure, which DFT may not use (16 atoms): 10 s on 4 vCPUs (AMD EPYC).", "r²SCAN single point, 3 runs (16 atoms): from 18 s (98 k-points, light settings) to 32 s (98 k-points, spin-polarised, light settings) on 4 vCPUs (AMD EPYC), summing to 73 s.", "r²SCAN single point (16 atoms, 512 k-points): 12 s on 16 vCPUs (AMD EPYC).", "r²SCAN relaxation (16 atoms, 98 k-points, 5 steps): 13 s on 16 vCPUs (AMD EPYC).", "r²SCAN single point with band energies (16 atoms, 144 k-points, bands at 70 k-points): 23 s on 16 vCPUs (AMD EPYC).", "Together these used 18 vCPU-minutes."]}}